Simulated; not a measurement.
{"formula": "Rb2S", "space_group": "Fm-3m", "property": "Bader charges", "method": {"name": "r²SCAN+rVV10, with Bader's analysis of the density", "program": "our DFT code", "known_error": "In our tests on over 100 crystals, our DFT code's and VASP's mean charges of an element differed by 0.01 e in the median, and by about 0.3 e at most, in perchlorates, where our DFT code's match a calculation with all the electrons."}, "notes": ["A Bader charge is not an oxidation state: in a salt it's usually smaller, and in an alloy it also counts how the atoms share the space.", "Our own script averages the atoms' charges, and gives any maximum of the density on a bond between two like atoms of a non-metal or metalloid to those atoms.", "The remaining notes are on the crystal's structure and ground state.", "The gap in r²SCAN+rVV10 is typically 20 to 30% too narrow, by our tests."], "values": {"mean_charges_e": {"Rb": 0.77, "S": -1.53}, "mean_basin_volumes_Å3": {"Rb": 30.6, "S": 45.5}}, "structure": {"cell": {"a": 7.707}, "sites": [["Rb", "8c", 0.25, 0.25, 0.25], ["S", "4a", 0, 0, 0]], "relaxed_in": "r²SCAN+rVV10", "starting_structure": "a measured one from the Crystallography Open Database"}, "ground_state": {"method": "r²SCAN+rVV10", "program": "our DFT code", "energy_above_hull_meV_per_atom": 0, "magnetic_order": "none"}, "notes_on_the_results": {"notes": ["The basins leave out 7% of the cell, where the density is under 0.001 electrons per bohr³."]}, "run_times": {"this_property": ["Our DFT code, r²SCAN+rVV10 single point with Bader charges (3 atoms, 7×7×7 k-mesh): 5 s on 4 vCPUs (AMD EPYC)."]}}